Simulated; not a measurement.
{"formula": "Ba", "space_group": "Im-3m", "property": "a first look at the mean thermal expansion and, from orthorhombic up, each axis's", "method": {"name": "quasi-harmonic phonons in a learned potential, starting from the crystal as relaxed in r²SCAN", "program": "the learned potential PET-OMAD", "settings": {"potential": "PET-OMAD"}, "run_in": "PET-OMAD", "in_general": "The potential, not DFT, relaxes the crystal, whose phonons are calculated with it pulled and pushed. Grüneisen's relation gives the expansion, at the volume of 0 K. A potential's phonons can change erratically with strain. Which axis expands most is often wrong. The potential gives the forces and stresses. Our own scripts relax the crystal and take its compliance and force constants by finite differences, phonopy interpolates those, and the scripts sum over the modes."}, "structure": {"cell": {"a": 5.067}, "sites": [["Ba", "2a", 0, 0, 0]], "relaxed_in": "r²SCAN", "starting_structure": "a measured one from the Crystallography Open Database"}, "values": {"mean_linear_thermal_expansion_at_300_K_by_a_learned_potential_in_10⁻⁶/K": null, "mean_linear_thermal_expansion_from_300_to_1000_K_by_a_learned_potential_in_10⁻⁶/K": null, "mean_Grüneisen_parameter_at_300_K_by_a_learned_potential": null, "thermal_pressure_coefficient_at_300_K_by_a_learned_potential_in_MPa/K": null, "Reuss_bulk_modulus_at_300_K_by_a_learned_potential_in_GPa": null, "heat_capacity_at_constant_pressure_at_300_K_by_a_learned_potential_in_J/(K·mol_of_atoms)": null, "thermal_expansion_along_a_at_300_K_by_a_learned_potential_in_10⁻⁶/K": null, "thermal_expansion_along_b_at_300_K_by_a_learned_potential_in_10⁻⁶/K": null, "thermal_expansion_along_c_at_300_K_by_a_learned_potential_in_10⁻⁶/K": null}, "notes_on_the_results": {"notes": ["Thermal expansion, quasi-harmonic to first order, in the learned potential PET-OMAD, which learned PBEsol. The potential itself relaxed the crystal, to 58.38 Å³ per atom (10% less than in r²SCAN), and every value here is for that structure, which DFT didn't relax. The expansion isn't settled, since some modes change so steeply with strain that the approximation fails by 300 K, as it does near a soft mode or in a very anharmonic crystal. Taken at face value it gives a mean linear coefficient of −117 × 10⁻⁶/K. The numbers that follow may be far off, and aren't counted as results. The phonons are on a dense mesh, with the crystal pulled and pushed a little. It leaves out electrons, spins, defects, melting and other changes of phase, and any anharmonicity beyond the modes' shift with strain.", "Structure as PET-OMAD, and not DFT, relaxed it: {\"group\": \"Im-3m\", \"cell\": {\"a\": 4.888}, \"sites\": [[\"Ba\", \"2a\", 0, 0, 0]]} Neighbours: Ba has 14 Ba (8 at 4.23 and 6 at 4.89 Å).", "At 300 K the mean linear coefficient is −117 × 10⁻⁶/K. The mean coefficient is −115 at 100 K and −116 at 200 K. By 400 K its mean length has changed by over 1.7%, beyond which this first-order theory isn't trusted. At face value, and if the crystal stays solid, it gives an average of −117 from 300 to 1000 K, which isn't counted as a result. The modes and the stiffness are kept as at 0 K, so a real crystal's coefficient usually rises further when hot.", "At 300 K the coefficient is the mean Grüneisen parameter, −4.19, times the heat capacity, 0.72 J/(K cm³), over three times the bulk modulus, 8.6 GPa by Reuss's bound, all at the volume that zero-point motion gives at 0 K. The first two multiply to the thermal pressure coefficient, by which the pressure rises at fixed volume: −3.01 MPa/K.", "The lowest third of the modes, at 22 cm⁻¹ on average, have a Grüneisen parameter of −10.28, and add −95.8 × 10⁻⁶/K to the mean coefficient. For the middle third (46 cm⁻¹) those are −1.95 and −18.1, and for the highest (73 cm⁻¹) −0.29 and −2.7.", "Modes with a negative Grüneisen parameter, which stiffen as the crystal swells, take 117 × 10⁻⁶/K from the mean coefficient, which is more than the rest adds. They lie at 25 cm⁻¹ on average.", "Zero-point motion changes the static crystal's volume by −0.63%, and warming to 300 K by a further −9.43%. That takes the bulk modulus from the static crystal's 8.0 GPa to 17.9. The heat capacity at 300 K is 24.8 J/(K·mol of atoms) at constant volume, and 35.7 at constant pressure."]}, "run_times": {"this_calculation": ["The learned potential PET-OMAD, relaxation (1 atom): 9 s on 4 vCPUs (AMD EPYC).", "The learned potential PET-OMAD, relaxation, and quasi-harmonic phonons in supercells (1-atom unit cell): 22 s on 4 vCPUs (AMD EPYC).", "Together these used 2.1 vCPU-minutes."]}}